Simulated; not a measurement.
{"formula": "GaSb", "space_group": "F-43m", "property": "point defect", "of": {"defect": "Sb on Ga's site"}, "method": {"name": "HSE06 supercell at one k-point, with the atoms relaxed from where r²SCAN+rVV10 left them after a search in PBEsol, and corrected for its size, with r²SCAN+rVV10's changes of energy in a larger supercell of 128 atoms", "program": "VASP 6.6.1, with our DFT code for the band gap and the permittivities, our DFT code for the step to the valence-band top, and pydefect 0.10.1 for the correction", "known_error": "This sort of defect wasn't checked systematically, but donors' levels deeper than 0.1 eV were 0.3 eV from measured ones on average, and anion vacancies' 0.5 eV; those tests had no larger supercell and no relaxation in the hybrid. Any check of this hybrid's levels against measurement, here or in the notes, used r²SCAN's step from the supercell's highest filled level to the valence-band top. None was repeated with the hybrid's own step, which is used here. That step is calculated in our DFT code, and is taken to be the same in VASP."}, "notes": ["Charges from +2 to −4 were calculated, in a supercell of 54 atoms whose images lie 12.9 Å apart. There, at one mean-value k-point, away from Γ, VASP relaxed 27 defect structures with PBEsol, and then, with r²SCAN+rVV10, the best at each charge that the defect held. A relaxation stops, often at its first step in the second functional, once it is predicted to gain under 4 meV more in the first or 8 meV in the second, and that gain is counted. One that runs out of steps may have up to 50 meV left. The size correction (after Kumagai and Oba) uses a static permittivity of 16.2. Across a direct gap of only 0.52 eV that permittivity may be too large, and so the correction too small.", "Only the nearest neighbours are listed, so longer bonds may be left out.", "The remaining notes are on the crystal's structure and ground state.", "Without spin–orbit coupling, a narrow gap in r²SCAN+rVV10 of a compound of Sb, Te, Hg or Tl can be too wide as well as too narrow.", "With spin–orbit coupling a gap in r²SCAN+rVV10 is usually too narrow, so it needn't be nearer the real one than the gap without."], "structure": {"cell": {"a": 6.104}, "sites": [["Ga", "4a", 0, 0, 0], ["Sb", "4c", 0.25, 0.25, 0.25]], "relaxed_in": "r²SCAN+rVV10", "starting_structure": "a calculated one from the Materials Project"}, "values": {"host_band_gap_eV": 0.87, "stable_charges": [2, 1, 0], "transition_levels": [{"charges": "+2/+1", "above_valence_band_eV": 0.37, "below_conduction_band_eV": 0.5}, {"charges": "+1/0", "above_valence_band_eV": 0.84, "below_conduction_band_eV": 0.03}], "capture_of_a_carrier": {"charge_before": 2, "captures": "electron", "zero_phonon_line_eV": 0.5, "relaxation_energy_eV": 0.15, "mean_phonon_energy_meV": 18, "huang_rhys_factor": null, "classical_barrier_to_nonradiative_capture_eV": null, "emission_peak_if_radiative_eV": 0.35, "emission_width_at_300_K_eV": 0.21}}, "ground_state": {"method": "r²SCAN+rVV10", "program": "our DFT code", "energy_above_hull_meV_per_atom": 0, "magnetic_order": "none"}, "notes_on_the_results": {"notes": ["VASP then relaxed the perfect cell and seven of the defect's structures in HSE06, on the same lattice but without dispersion forces. The perfect cell's atoms hardly moved. The valence-band top is the perfect cell's highest level, moved by HSE06's own step from its k-point to the true top, and the gap of 0.9 eV is HSE06's by our DFT code. These values leave out spin–orbit coupling, which narrows the ground state's gap by 0.22 eV. The step from the perfect cell's highest filled level to the valence-band top is 0.20 eV, by two HSE06 runs in our DFT code on r²SCAN+rVV10's structures: the perfect supercell at its one k-point, and the crystal's own cell on a k-mesh. Having only one k-point shifts that level, usually downwards through the exact exchange, and counting the step from it cancels that error.", "With r²SCAN+rVV10, VASP also relaxed the states that are stable or nearly so in a larger supercell, of 128 atoms whose images lie 17.3 Å apart, and corrected them likewise. That changed their energies by +0.01 eV at +2, +0.01 eV at +1 and +0.12 eV at 0. HSE06 wasn't run in that cell, and its energies at those charges are given the same changes. A still larger cell might move a level by up to as much again, either way.", "As the Fermi level rises through the gap, the defect's charge goes from +2 to +1, then 0. (+2/+1) lies 0.37 eV above the valence-band top and 0.50 eV below the conduction-band bottom. (+1/0) lies 0.84 eV above the valence-band top and 0.03 eV below the conduction-band bottom. No negative state was found to be stable in the gap (though the crossing (0/−1) lies only 0.25 eV inside the conduction band).", "Counting from the valence-band top, the study from r²SCAN+rVV10's energies, in the same gap, has (+2/+1) at 0.25 eV; (+1/0) at 0.71 eV.", "At a charge of +2, it has 4 Sb at 2.80 Å, where Ga had 4 Sb at 2.64 Å. At a charge of +1, with one unpaired electron and 72% of the atoms' spin on four Sb, it has 4 Sb at 2.82 to 2.86 Å, where Ga had 4 Sb at 2.64 Å. At a charge of 0, it has 3 Sb at 2.79 Å and 3 Ga at 3.35 to 3.40 Å, where Ga had 4 Sb at 2.64 Å, and lies 1.5 Å off the site.", "At a charge of −2 it can rearrange, but the best such structure that was found misses being stable by 0.66 eV where it comes nearest: it has 1 Ga at 2.77 Å and 4 Sb at 2.81 to 3.28 Å, where Ga had 4 Sb at 2.64 Å, and lies 1.2 Å off the site, and one Sb atom has moved 1.3 Å away from the defect's site.", "The defect's own relaxation in HSE06 gained 0.01 eV at +2, 0.01 eV at +1, 0.01 eV at 0, 0.07 eV at −1, 0.01 eV at −2, 0.02 eV at −3 and 0.02 eV at −4.", "At a charge of +2 the defect can capture an electron from the conduction-band bottom, which frees 0.50 eV. The atoms then move, by 3.2 amu^½ Å in mass-weighted distance, and give 0.15 eV to phonons, so the emission peaks at 0.35 eV. By the forces that set off that motion, the phonons' mean energy is 18 meV. That makes the band 0.12 eV wide at half its height in the cold, and 0.21 eV at 300 K. The classical barrier to capture and the Huang–Rhys factor are too sensitive to the small forces that were left on the initial structure to be given. Any error in HSE06's gap passes into these energies. Stiff modes rule the phonons' mean energy, so a Huang–Rhys factor made from it would be a lower bound. In our one test, HSE06 put the emission of C in GaN 0.6 eV too low."]}, "run_times": {"this_property": ["Our DFT code, r²SCAN single point, 2 runs (2 atoms): 3 s (6×6×6 k-mesh) and 4 s (9×9×9 k-mesh) on 4 vCPUs (AMD EPYC).", "Our DFT code, r²SCAN single point with band energies, 3 runs (2 atoms, 7×7×7 k-mesh): from 3 s (bands at 9 k-points) to 5 s (bands at 83 k-points) on 4 vCPUs (AMD EPYC), summing to 12 s.", "Our DFT code, HSE06 single point with band energies (2 atoms, 7×7×7 k-mesh, bands at 3 k-points): 19 s on 16 vCPUs (AMD EPYC).", "Our DFT code, r²SCAN DFPT Γ-point phonons, permittivity and Born charges with their ground state (2 atoms, 9×9×9 k-mesh, 9×9×9 k-mesh for the density and further k-points of its own for the field's response): 13 s on 4 vCPUs (AMD EPYC).", "pydefect, finite-size charge corrections, 43 runs: 2 to 3 s each on 4 vCPUs, summing to 87 s.", "Our DFT code, HSE06 single point of the perfect supercell for the step to the valence-band top (54 atoms, 1 k-point): 91 s on 16 vCPUs (Intel Xeon).", "Our DFT code, HSE06 single point with band edges for the step to the valence-band top (2 atoms, 392 k-points): 33 s on 16 vCPUs (Intel Xeon).", "Its runs, timed or not, include those on the perfect crystal, and the semilocal search for the defect's structures."]}}